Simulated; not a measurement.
{"formula": "(VO)2(SeO3)3", "space_group": "P2_1/c", "property": "vacancy", "of": {"defect": "Se vacancy", "site": ["Se", "4e", 0.2995, 0.1356, 0.4634], "charge": 0}, "method": {"name": "r²SCAN supercell, relaxed in a fixed cell", "program": "dft", "known_error": "In 25 pure metals the vacancy's energy was 0.3 eV from the measured one on average and up to 1.1 eV off, and five vacancies other than O's in compounds with a gap were 0.2 to 1.1 eV too low; no alloy or metallic compound was checked, and of magnetic compounds only two oxides, whose O vacancies were 0.3 and 0.9 eV too high."}, "notes": ["Those differ slightly, which adds to the error of any difference between the runs, and can by itself fail a check.", "It is in a supercell of 128 atoms that repeats every 11.2 Å.", "In the compound the chemical potential of Se is at most its element's, and wherever it is lower, the vacancy costs less by as much.", "Only the neutral defect was calculated, though in a crystal with a gap a charged one may cost less.", "An element's sites are numbered in the order in which the structure lists them.", "The remaining notes are on the crystal's structure and ground state.", "In our tests on thirteen oxides of pentavalent V, the gap in r²SCAN was from 13% narrower than the measured one to 30% wider, and more often wider."], "structure": {"cell": {"a": 15.101, "b": 6.348, "c": 9.246, "beta": 93.2}, "sites": [["V", "4e", 0.0867, 0.0176, 0.3583], ["V", "4e", 0.3406, 0.5516, 0.6494], ["Se", "4e", 0.1167, 0.5093, 0.2857], ["Se", "4e", 0.2995, 0.1356, 0.4634], ["Se", "4e", 0.447, 0.645, 0.3646], ["O", "4e", 0.0394, 0.5103, 0.1387], ["O", "4e", 0.0755, 0.1841, 0.8905], ["O", "4e", 0.0847, 0.7173, 0.3859], ["O", "4e", 0.109, 0.0274, 0.1962], ["O", "4e", 0.1955, 0.0256, 0.4661], ["O", "4e", 0.2742, 0.1078, 0.0057], ["O", "4e", 0.2739, 0.7224, 0.7031], ["O", "4e", 0.3113, 0.1767, 0.283], ["O", "4e", 0.385, 0.727, 0.5065], ["O", "4e", 0.4387, 0.6121, 0.7766], ["O", "4e", 0.449, 0.1678, 0.0663]], "relaxed_in": "r²SCAN", "starting_structure": "a calculated one from the Materials Project"}, "values": {"formation_energy_with_its_atom_put_in_its_element_eV": 4.51, "the_same_with_no_atom_moved_eV": 8.39, "element_as": "trigonal Se (space group P3_121)", "change_of_net_moment_muB": 2.0}, "ground_state": {"method": "r²SCAN", "program": "dft", "energy_above_hull_meV_per_atom": 0, "magnetic_order": "none"}, "notes_on_the_results": {"notes": ["Of the sites that DFT relaxed, the cheapest is Se2.", "Relaxing moves the nearest atoms: 3 O by between 1.22 Å inwards and 0.49 Å outwards. That counts only the distance from the site, and the whole move is up to 1.65 Å. The distances that shorten by 0.4 Å or more, to under 3.6 Å, are 1 O–O from 2.68 to 1.20 Å, 1 O–Se from 3.13 to 2.71 Å, 1 O–V from 4.14 to 3.47 Å, 1 O–Se from 3.49 to 3.04 Å, 1 O–O from 3.66 to 2.75 Å, 1 O–O from 3.44 to 3.03 Å and 4 more, which may include new bonds.", "The crystal's gap in r²SCAN is 2.20 eV, and the vacancy leaves 2.0 electrons in it, about 0.4 eV above the valence band. Further filled levels lie up to about 0.2 eV above the valence band.", "A learned potential (PET-OMat) gave DFT its first guess. It also pushed the atoms around this vacancy to look for other minima, and the lowest that it reached in that way led DFT to a higher form. Six further starting structures for DFT, on one of the sites, had a new bond between two of the vacancy's anions, or one anion moved into the empty site. Those gave no clearly lower form. Each guess in which two O had paired was also relaxed with spin on them from its first step. That gave the lowest form. Such a search can miss a still lower form. Also relaxed: Se2 from a starting structure with spin from the first step on a guess's pair of O, 0.10 eV higher (its largest move is O's 1.35 Å, its shortest new contact is O–O at 1.20 Å and its highest filled level lies about 0.5 eV above the valence band); Se2 from its first guess, 0.35 eV higher (its largest move is O's 1.74 Å, its shortest new contact is O–O at 1.41 Å and its highest filled level lies about 0.8 eV above the valence band); Se2 from a starting structure with an anion in the empty site, 0.39 eV higher (its largest move is O's 1.88 Å, its shortest new contact is O–O at 1.40 Å and its highest filled level lies about 0.9 eV above the valence band); Se2 from a pushed guess, 0.41 eV higher; Se2 from a starting structure with bonded anions, 0.62 eV higher. Part of that comparison is only on the relaxation's coarser k-points. Further sites were relaxed only with that potential, which puts Se3 and Se1 higher, though it can misrank them."]}, "run_times": {"this_property": ["The learned potential PET-OMat, relaxations of a supercell with a vacancy (127 atoms, 3 defect positions): 11 min on 16 vCPUs (AMD EPYC).", "r²SCAN relaxation in a fixed cell, 9 runs (127 atoms, 4 k-points): from 94 s (10 steps) to 3.4 min (24 steps) on 16 vCPUs (AMD EPYC), summing to 20 min.", "r²SCAN single point, 22 runs: from 10 s (64 atoms, 8 k-points) to 1.7 min (127 atoms, 16 k-points) on 16 vCPUs (AMD EPYC), summing to 21 min.", "r²SCAN relaxation in a fixed cell, 5 runs (4 k-points): from 3.1 min (128 atoms, 8 steps) to 8.3 min (127 atoms, spin-polarised, 9 steps) on 16 vCPUs (Intel Xeon), summing to 24 min.", "r²SCAN single point, 7 runs (127 atoms, 4 k-points, spin-polarised): 4.2 to 12 min each on 4 vCPUs (Intel Xeon), summing to 62 min.", "r²SCAN single point, 2 runs (127 atoms, 16 k-points, spin-polarised): 4.3 to 6.1 min each on 16 vCPUs (Intel Xeon).", "r²SCAN single point (127 atoms, 4 k-points, spin-polarised): 13 min on 16 vCPUs (Intel Xeon).", "Together these used 30 vCPU-hours.", "Its runs, timed or not, include those on the perfect crystal, but not any shared ones behind its element's energy."]}}